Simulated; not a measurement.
{"subject": "AlP with S on 1.56% of the P sites (3.8×10²⁰ cm⁻³)", "series": ["Dopants on 1.56% of the P sites of AlP (3.8×10²⁰ cm⁻³)", "S on P in AlP"], "host": {"name": "AlP", "space_group": "F-43m", "conventional_vectors_ang": {"a": [5.478, 0.0, 0.0], "b": [0.0, 5.478, 0.0], "c": [0.0, 0.0, 5.478]}, "about": "Its lattice was relaxed beforehand in our DFT code, with r²SCAN.", "conduction_edge_at": "X", "valence_edge_at": "Γ"}, "cell": {"about": "One neutral dopant in a periodic cell with the undoped lattice, so the dopants form an ordered array, all of them substitutional, with no pairs, clusters or compensating defects. It doesn't show whether so much can be dissolved, or how much of it would be active in a real sample. In particular, one neutral dopant can't form a negative DX centre by taking another's electron.", "formula": "Al64P63S", "nearest_dopants_apart_ang": 15.5, "vectors_ang": [[0.0, 10.957, 10.957], [10.957, 0.0, 10.957], [10.957, 10.957, 0.0]]}, "structure": {"method": "r²SCAN in VASP 6.6.1 (our patched build), on a k-mesh of 3×3×3, through Γ, with our own optimiser. PBEsol first relaxed 6 starts with no symmetry in a cell of 64 atoms: the dopant on its site, with its neighbours moved out or in, with a bond broken in either of two ways, and shaken. r²SCAN then relaxed the lowest few there, each with the symmetry that it nearly had, and the best once more with no symmetry and a bond stretched. The lowest, and up to three others that might be lower at this concentration, were then relaxed in this cell. A form with less symmetry is taken only if it's lower by about 0.03 eV. In r²SCAN, a dopant whose valence differs from the replaced atom's began with a moment, and unless one is given lost it, or was lower without it. A hybrid's own relaxation, which wasn't run, might trap a carrier that this leaves free.", "site": "P site, beside 4 Al", "point_group": "-43m", "keeps_the_site's_symmetry": true, "dopant's_move_ang": 0.0, "bonds_ang": ["Al 2.445", "Al 2.445", "Al 2.445", "Al 2.445"], "the_replaced_atom's_bonds_ang": ["Al 2.372", "Al 2.372", "Al 2.372", "Al 2.372"], "atoms_near_the_dopant_ang": ["S 0.000 0.000 0.000", "Al -1.412 1.412 1.411", "Al 1.412 -1.412 1.411", "Al -1.412 -1.412 -1.411", "Al 1.412 1.412 -1.411", "P 2.734 2.734 0.011", "P -2.734 -2.734 0.011", "P 2.734 0.011 2.734", "P -0.011 -2.734 2.734", "P -2.734 0.011 -2.734", "P -0.011 2.734 -2.734", "P 0.011 2.734 2.734", "P -2.734 -0.011 2.734", "P -2.734 2.734 -0.011", "P 0.011 -2.734 -2.734", "P 2.734 -0.011 -2.734", "P 2.734 -2.734 -0.011"]}, "lattice_strain": {"method": "r²SCAN in VASP 6.6.1 (our patched build): the doped cell's stress, less the undoped cell's and corrected for the plane waves' cutoff and the forces left on its atoms, over the host's stiffness. This is the strain that would free the cell, to first order, averaged over the dopant's orientations. It includes the free carriers' own effect. The bands below are at the undoped lattice, and the gap's further change is the undoped host's under this strain, in r²SCAN.", "known_error": "Against measured lattices, for 17 dopants in Si, Ge, diamond, GaAs, GaSb and two oxides, the median error in the strain over the dopants' density was 0.25 Å³, or 9%, with every sign right, which passed our check. In those oxides, Nb's in SrTiO₃ was 1% too large, and Sn's in In₂O₃ 37% too small. It has no layered host.", "mean_linear_strain_percent": -0.053, "linear_strain_over_the_dopants'_density_ang3": -1.38, "gap's_further_change_eV": -0.003}, "bands": {"method": "Each method is a self-consistent run in VASP 6.6.1 (our patched build) on the structure above, with a Gaussian smearing of 0.08 eV and no spin–orbit coupling. Our own script unfolds its orbitals by projecting them on the host's Bloch states. A doped cell's band edge is where most of the weight of the host's edge state has gone, so the dopant's own states may lie in the gap beyond it. Where the dopant splits degenerate states, an edge or valley is the mean of those that fold onto one k-point of the cell. Changes are from the same cell with no dopant, and an edge's own shift is against the mean potential at the cores of the host's atoms beyond the dopant's neighbours. A share on an atom is that of the weight within all the atoms' spheres. Carriers count as free where over half of their orbital (or 35%, if that gives a whole number of them) lies on the host's few states nearest the edge, or nearly all on its nearest dozen, and the edge itself holds some. Two filled orbitals that share one such state evenly count as one. The plane waves reach 330 eV, with the PAW files Al_GW, P_GW and S_GW. The undoped host's Fermi surface for that many carriers comes from fine k-meshes of its primitive cell, in the same method, at 0 K, and gives the rigid bands' values. The unfolded band's shift and slope at 2 pairs of k-points then give the values with the dopant, and those with the same carriers in a uniform background in its place. Those points lie away from the array's Bragg planes, on HSE06's surface for the nearest of 0.5, 1, 2 or 3 carriers in the cell. An ordered array also slows an orbital just by mixing in the host's states that it folds nearby, as a random alloy wouldn't. So the slope is divided by that which the same mixture of up to 14 of the nearest would have in the rigid bands. The Fermi level and the edges keep the array's repulsion between those states, except among nearly level ones, whose mean is taken. The optical mass is ne²/ε₀ωp², with ωp unscreened, so a measured plasma edge lies lower by about √ε∞. It has no enhancement by phonons. None of these functionals has the carriers' dynamical screening, which narrows a real doped crystal's gap, and only the hybrid has part of their exchange. The array folds host states near the conduction edge onto each other, and the dopant's self-consistent potential mixes them. The scattering potential is the root-mean-square matrix element between those that first become nearly level, about 0.00 eV from the edge and 1.15 Å⁻¹ apart, times the cell's volume. Where a second band is nearly level at the same wavevector, the mean includes the element with it too, which may be zero by symmetry. In the Born approximation the rate of scattering between them goes as its square. It isn't a mobility, and says nothing of scattering between other states. It's left out where the dopant mixes them strongly with further levels.", "known_error": "The masses missed our check against measured plasma energies: for 10 pairs of host and dopant, HSE06's median error was 32%, and the meta-GGAs' 19 to 34%. In HSE06, Mo in In₂O₃ got no mass, and counts as a miss. P in Ge was within 1%, Sn in In₂O₃ about 10% too light, C in GaAs 45% too heavy, and Nb in SrTiO₃ 65% too light. Two labs' masses for Al in ZnO themselves differ by a factor of 1.8. The rise of the absorption edge, or of the Fermi level over the valence edge, missed our check: for 10 donors in oxides and GaN, HSE06's was always above the measured one, by a median of 0.24 eV, or 82%, and the meta-GGAs' by 0.23 to 0.29 eV. It had the right order in 39 of the 41 pairs of one lab's samples that differ by over 0.05 eV. The gap's narrowing by carriers missed our check: for Si in β-Ga₂O₃ and Zn in GaAs, HSE06 gave only about 12% of that inferred from measurements, and the meta-GGAs about 5%. In our tests on F in ZnO and Al in Si, a cutoff of 620 eV with finer grids moved the meta-GGAs' change of gap, Fermi level and mass by at most 1%. For Al in 54 atoms of Si, a finer k-mesh moved HSE06's by 3%, 1% and under 1%. The array's shape matters. For 147 dopants in two shapes of cell, scaled to one concentration, r²SCAN's change of gap differed by a median of 0.012 eV (28% of it), and for one in ten by over 0.04 eV, or more than its own size. Between two shapes of cell, for 120 donors and acceptors in r²SCAN, the dopant's effect on the Fermi level differed by a median of 0.006 eV (2% of its depth), and for one in ten by over 0.04 eV (9%). Its effect on the mass differed by under 4% of the mass for nine in ten.", "HSE06, a screened hybrid": {"k_mesh": "2×2×2, through Γ", "spin": "It was run without spin.", "outcome": "Each dopant gives 1 free electron to the host's conduction band, or 3.8×10²⁰ cm⁻³.", "undoped_gap_eV": 2.286, "gap_change_eV": -0.022, "conduction_edge": {"shift_eV": -0.044, "weight_kept_percent": 99, "on_the_dopant_percent": 1.4, "split_between": [{"shift_eV": -0.099, "weight_percent": 32}, {"shift_eV": -0.018, "weight_percent": 67}]}, "valence_edge": {"shift_eV": -0.022, "weight_kept_percent": 97, "on_the_dopant_percent": 0.3}, "free_electrons": {"with_the_dopant": {"fermi_level_above_the_conduction_edge_eV": 0.237, "fermi_level_above_the_valence_edge_eV": 2.5, "optical_mass_in_electron_masses": 0.369, "unscreened_plasma_energy_eV": 1.19}, "undoped_in_a_uniform_background": {"gap_change_eV": -0.024, "fermi_level_above_the_conduction_edge_eV": 0.245, "optical_mass_in_electron_masses": 0.369, "unscreened_plasma_energy_eV": 1.19}, "undoped_with_rigid_bands": {"fermi_level_above_the_conduction_edge_eV": 0.241, "optical_mass_in_electron_masses": 0.373, "unscreened_plasma_energy_eV": 1.19, "states_at_the_fermi_level_per_eV_cm3": 2.6e+21}}, "band_at_the_fermi_surface": {"slope_over_the_undoped_band's": 1.01, "at_each_pair_of_k_points": [1.02, 1.01], "with_only_the_seven_nearest_put_down_to_the_array": 1.01, "with_the_array's_own_slowing": 1.0, "weight_kept_percent": 95, "on_the_dopant_percent": 1.8, "mostly_in_its_shell": "s", "on_the_replaced_atom_when_undoped_percent": 0.7}, "scattering_potential_for_electrons_eV_ang3": 71.0}, "r²SCAN, a meta-GGA": {"k_mesh": "5×5×5, through Γ", "spin": "It was run without spin.", "outcome": "Each dopant gives 1 free electron to the host's conduction band, or 3.8×10²⁰ cm⁻³.", "undoped_gap_eV": 1.933, "gap_change_eV": -0.006, "conduction_edge": {"shift_eV": -0.028, "weight_kept_percent": 99, "on_the_dopant_percent": 1.4, "split_between": [{"shift_eV": -0.078, "weight_percent": 32}, {"shift_eV": -0.004, "weight_percent": 67}]}, "valence_edge": {"shift_eV": -0.022, "weight_kept_percent": 97, "on_the_dopant_percent": 0.3}, "free_electrons": {"with_the_dopant": {"fermi_level_above_the_conduction_edge_eV": 0.228, "fermi_level_above_the_valence_edge_eV": 2.155, "optical_mass_in_electron_masses": 0.385, "unscreened_plasma_energy_eV": 1.17}, "undoped_in_a_uniform_background": {"gap_change_eV": -0.005, "fermi_level_above_the_conduction_edge_eV": 0.234, "optical_mass_in_electron_masses": 0.385, "unscreened_plasma_energy_eV": 1.17}, "undoped_with_rigid_bands": {"fermi_level_above_the_conduction_edge_eV": 0.234, "optical_mass_in_electron_masses": 0.385, "unscreened_plasma_energy_eV": 1.17, "states_at_the_fermi_level_per_eV_cm3": 2.7e+21}, "rigid_bands'_change_with_spin_orbit_coupling": {"fermi_level's_depth_eV": 0.0, "optical_mass_percent": 0}}, "band_at_the_fermi_surface": {"slope_over_the_undoped_band's": 1.0, "at_each_pair_of_k_points": [1.0, 1.0], "with_only_the_seven_nearest_put_down_to_the_array": 1.0, "with_the_array's_own_slowing": 0.99, "weight_kept_percent": 96, "on_the_dopant_percent": 1.8, "mostly_in_its_shell": "s", "on_the_replaced_atom_when_undoped_percent": 0.7}, "scattering_potential_for_electrons_eV_ang3": 65.0}, "TASK, a meta-GGA made for band gaps": {"k_mesh": "5×5×5, through Γ", "spin": "It was run without spin.", "outcome": "Each dopant gives 1 free electron to the host's conduction band, or 3.8×10²⁰ cm⁻³.", "undoped_gap_eV": 2.491, "gap_change_eV": -0.024, "conduction_edge": {"shift_eV": -0.045, "weight_kept_percent": 99, "on_the_dopant_percent": 1.3, "split_between": [{"shift_eV": -0.102, "weight_percent": 32}, {"shift_eV": -0.018, "weight_percent": 67}]}, "valence_edge": {"shift_eV": -0.022, "weight_kept_percent": 97, "on_the_dopant_percent": 0.2}, "free_electrons": {"with_the_dopant": {"fermi_level_above_the_conduction_edge_eV": 0.239, "fermi_level_above_the_valence_edge_eV": 2.706, "optical_mass_in_electron_masses": 0.37, "unscreened_plasma_energy_eV": 1.19}, "undoped_in_a_uniform_background": {"gap_change_eV": -0.026, "fermi_level_above_the_conduction_edge_eV": 0.247, "optical_mass_in_electron_masses": 0.369, "unscreened_plasma_energy_eV": 1.19}, "undoped_with_rigid_bands": {"fermi_level_above_the_conduction_edge_eV": 0.245, "optical_mass_in_electron_masses": 0.372, "unscreened_plasma_energy_eV": 1.19, "states_at_the_fermi_level_per_eV_cm3": 2.5e+21}}, "band_at_the_fermi_surface": {"slope_over_the_undoped_band's": 1.01, "at_each_pair_of_k_points": [1.01, 1.0], "with_only_the_seven_nearest_put_down_to_the_array": 1.0, "with_the_array's_own_slowing": 1.0, "weight_kept_percent": 95, "on_the_dopant_percent": 1.8, "mostly_in_its_shell": "s", "on_the_replaced_atom_when_undoped_percent": 0.8}, "scattering_potential_for_electrons_eV_ang3": 74.0}, "LAK, a meta-GGA made for gaps and bonding": {"k_mesh": "5×5×5, through Γ", "spin": "It was run without spin.", "outcome": "Each dopant gives 1 free electron to the host's conduction band, or 3.8×10²⁰ cm⁻³.", "undoped_gap_eV": 2.399, "gap_change_eV": -0.006, "conduction_edge": {"shift_eV": -0.028, "weight_kept_percent": 99, "on_the_dopant_percent": 1.5, "split_between": [{"shift_eV": -0.08, "weight_percent": 32}, {"shift_eV": -0.003, "weight_percent": 67}]}, "valence_edge": {"shift_eV": -0.022, "weight_kept_percent": 97, "on_the_dopant_percent": 0.2}, "free_electrons": {"with_the_dopant": {"fermi_level_above_the_conduction_edge_eV": 0.206, "fermi_level_above_the_valence_edge_eV": 2.599, "optical_mass_in_electron_masses": 0.417, "unscreened_plasma_energy_eV": 1.12}, "undoped_in_a_uniform_background": {"gap_change_eV": -0.001, "fermi_level_above_the_conduction_edge_eV": 0.214, "optical_mass_in_electron_masses": 0.417, "unscreened_plasma_energy_eV": 1.12}, "undoped_with_rigid_bands": {"fermi_level_above_the_conduction_edge_eV": 0.214, "optical_mass_in_electron_masses": 0.417, "unscreened_plasma_energy_eV": 1.12, "states_at_the_fermi_level_per_eV_cm3": 2.9e+21}}, "band_at_the_fermi_surface": {"slope_over_the_undoped_band's": 1.0, "at_each_pair_of_k_points": [1.01, 1.0], "with_only_the_seven_nearest_put_down_to_the_array": 1.0, "with_the_array's_own_slowing": 0.99, "weight_kept_percent": 95, "on_the_dopant_percent": 2.0, "mostly_in_its_shell": "s", "on_the_replaced_atom_when_undoped_percent": 0.7}, "scattering_potential_for_electrons_eV_ang3": 67.0}, "agreement": "The methods agree on the number of free carriers. At the undoped lattice the gap narrows in HSE06 and TASK, and changes by no more than 0.01 eV in r²SCAN and LAK. Against the rigid bands', the optical mass changes by no more than 8% in HSE06, r²SCAN, TASK and LAK."}, "run_times": ["PBEsol relaxation of a doped cell in VASP, 6 runs (64 atoms): 223 to 341 s each on 8 vCPUs (AMD EPYC, Intel Xeon).", "r²SCAN relaxation of a doped cell in VASP (64 atoms): 384 s on 16 vCPUs (Intel Xeon).", "r²SCAN relaxation of a doped cell in VASP, 2 runs (64 to 128 atoms): 501 to 911 s each on 32 vCPUs (AMD EPYC, Intel Xeon).", "r²SCAN bands of the doped cell in VASP (128 atoms): 1,215 s on 32 vCPUs (AMD EPYC).", "r²SCAN stress of the doped cell in VASP (128 atoms): 3,689 s on 32 vCPUs (AMD EPYC).", "r²SCAN stress of the undoped cell in VASP (128 atoms): 2,058 s on 32 vCPUs (AMD EPYC).", "r²SCAN bands of the undoped cell in VASP (128 atoms): 1,629 s on 32 vCPUs (AMD EPYC).", "r²SCAN bands of the undoped cell with carriers in a uniform background in VASP (128 atoms): 1,383 s on 32 vCPUs (Intel Xeon).", "TASK bands of the doped cell in VASP (128 atoms): 1,353 s on 32 vCPUs (AMD EPYC).", "TASK bands of the undoped cell in VASP (128 atoms): 1,895 s on 32 vCPUs (AMD EPYC).", "TASK bands of the undoped cell with carriers in a uniform background in VASP (128 atoms): 1,611 s on 32 vCPUs (AMD EPYC).", "LAK bands of the doped cell in VASP (128 atoms): 903 s on 32 vCPUs (AMD EPYC).", "LAK bands of the undoped cell in VASP (128 atoms): 1,322 s on 32 vCPUs (AMD EPYC).", "LAK bands of the undoped cell with carriers in a uniform background in VASP (128 atoms): 1,310 s on 32 vCPUs (Intel Xeon).", "HSE06 bands of the doped cell in VASP (128 atoms): 10,269 s on 32 vCPUs (AMD EPYC).", "HSE06 bands of the undoped cell in VASP (128 atoms): 6,559 s on 32 vCPUs (Intel Xeon).", "HSE06 bands of the undoped cell with carriers in a uniform background in VASP (128 atoms): 8,983 s on 32 vCPUs (AMD EPYC)."]}